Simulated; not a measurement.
{"formula": "Rb2ThMo3O12", "space_group": "C2/c", "property": "refractive index and optical absorption", "method": {"name": "r²SCAN by independent particles, moved to HSE06's gap, without excitons, local fields, phonons or spin–orbit coupling", "program": "dft", "known_error": "In our tests on 54 crystals with direct gaps over 1.2 eV, it missed the refractive index measured below the gap by 3% on average, while Abbe numbers were about a quarter too high, and absorption near the edge was often only half the measured."}, "notes": ["The onsets share the error of HSE06's gap. In our tests on 35 oxides of early transition metals to which it gave over 4 eV, HSE06's gap was always wider than the measured one, mostly an edge of absorption, by 1.0 eV on average.", "Coordinates of k are in the reciprocal axes of the conventional cell.", "The remaining notes are on the crystal's structure and ground state.", "In a wide-gap oxide of Ti, V, Nb, Ta, Mo or W, the gap in r²SCAN is typically 0 to 15% below the measured edge of absorption, by our tests."], "structure": {"cell": {"a": 18.274, "b": 12.514, "c": 5.38, "beta": 104.75}, "sites": [["Rb", "8f", 0.1676, 0.122, 0.4299], ["Th", "4e", 0, 0.3754, 0.25], ["Mo", "4e", 0, 0.8476, 0.25], ["Mo", "8f", 0.1518, 0.3958, 0.8938], ["O", "8f", 0.0392, 0.2338, 0.5345], ["O", "8f", 0.0713, 0.4603, 0.6476], ["O", "8f", 0.0723, 0.072, 0.9211], ["O", "8f", 0.1056, 0.3203, 0.0951], ["O", "8f", 0.2017, 0.3071, 0.7581], ["O", "8f", 0.2148, 0.4777, 0.1068]], "relaxed_in": "r²SCAN", "starting_structure": "a measured one from the Crystallography Open Database"}, "values": {"refractive_index_at_long_wavelengths": 1.94, "electronic_permittivity": 3.78, "refractive_index_at_589_nm": 1.99, "refractive_index_at_589_nm_by_polarisation": {"along b": 1.98, "at 32° from c": 1.98, "at 17° from a": 2.01}, "birefringence_at_long_wavelengths": 0.026, "birefringence_at_589_nm": 0.029, "abbe_number": 29, "onset_of_direct_absorption_at_1_per_μm_eV": 5.05, "onset_above_band_gap_eV": 0.01, "onset_of_direct_absorption_at_10_per_μm_eV": 5.37, "direct_absorption_at_589_nm_per_μm": 0, "efficiency_of_an_ideal_solar_cell_0.5_μm_thick_by_direct_absorption_percent": 0.0}, "ground_state": {"method": "r²SCAN", "program": "dft", "energy_above_hull_meV_per_atom": 0, "magnetic_order": "none"}, "notes_on_the_results": {"notes": ["Every transition is moved up by 1.04 eV, which makes the least direct gap 5.05 eV, as in HSE06. That is also its band gap, to within 0.02 eV.", "The transition across r²SCAN's least direct gap, at the zone-boundary point k = (0.5, 0.5, 0), is weak: its Kane energy 2|p|²/m is 0.19 eV, as a mean over polarisations. That is summed over the 2 transitions within about 0.03 eV of the lowest. The first transition at that point whose mean Kane energy is 1 eV or more lies 0.55 eV higher.", "Some polarisation reaches 1 per μm at 5.05 eV, and at 5.29 eV all of them do, a spread of 0.24 eV. The first polarisation lies along b and the last at 40° from c, 90° apart.", "Up to 12 eV, the mean ε₂, smoothed by 0.1 eV, has peaks of 5.5 at 6.0 eV and 5.0 at 8.9 eV."]}, "run_times": {"this_property": ["HSE06 single point with band energies (36 atoms, 12 k-points, bands at 5 k-points): 49 s on 16 vCPUs (AMD EPYC).", "r²SCAN single point with independent-particle optics (36 atoms, 36 k-points, 319 bands, k·p interpolation between the k-points): 69 s on 16 vCPUs (AMD EPYC).", "r²SCAN single point with independent-particle optics (36 atoms, 36 k-points, 1 k-point for the optics, 121 empty bands): 35 s on 16 vCPUs (AMD EPYC).", "Together these used 41 vCPU-minutes."]}}